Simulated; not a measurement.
{"formula": "La3Ga5ZrO14", "space_group": "P321", "property": "dielectric response", "method": {"name": "r²SCAN perturbation theory, at 0 K", "program": "dft", "known_error": "In our tests against measurements, in r²SCAN, electronic permittivities under 5, in transition metals' compounds, were typically 10% off (4 crystals)."}, "notes": ["The indices and the reflectance, at normal incidence, hold well below the gap and above the vibrations, and the polarisability is by Clausius and Mossotti's relation. A single permittivity is a mean over directions, and the single index and the reflectance follow from the mean electronic permittivity. The principal indices are listed lowest first, and the birefringence is their spread.", "Tensors have x along a and y in the plane of a and b, and a Born tensor is that of the atom at its site's listed position, with a row for each direction of the field. An element's sites are numbered in the structure's order.", "The listed frequencies are harmonic, at Γ and transverse, with each degenerate set given once. Stability away from Γ wasn't calculated.", "The remaining notes are on the crystal's structure and ground state.", "The gap in r²SCAN is typically 20 to 30% too narrow, by our tests."], "caution": "Some of these results are doubtful; see the notes after them.", "values": {"static_permittivity": null, "electronic_permittivity": 3.86, "ionic_permittivity": null, "refractive_index": 1.97, "principal_refractive_indices": [1.957, 1.957, 1.983], "birefringence": 0.027, "reflectance_below_the_gap": 0.106, "electronic_polarisability_Å3_per_formula_unit": 36.0, "static_permittivity_tensor": null, "electronic_permittivity_tensor": [[3.83, 0, 0], [0, 3.83, 0], [0, 0, 3.93]], "born_charges_e": [{"site": "La", "mean": 4.14, "tensor": [[4.58, 0, 0], [0, 4.1, -0.13], [0, -0.08, 3.73]]}, {"site": "Ga1", "mean": 2.67, "tensor": [[2.53, -0.11, 0], [0.11, 2.53, 0], [0, 0, 2.95]]}, {"site": "Ga2", "mean": 3.07, "tensor": [[3.13, 0, 0], [0, 2.69, 0.18], [0, -0.11, 3.39]]}, {"site": "Zr", "mean": 4.87, "tensor": [[4.65, 0, 0], [0, 4.65, 0], [0, 0, 5.32]]}, {"site": "O1", "mean": -2.2, "tensor": [[-2.15, 0.08, 0], [-0.08, -2.15, 0], [0, 0, -2.31]]}, {"site": "O2", "mean": -2.38, "tensor": [[-2.05, 0.28, 0.56], [0.28, -2.57, 0.43], [0.49, 0.38, -2.53]]}, {"site": "O3", "mean": -2.19, "tensor": [[-2.4, 0.17, 0.05], [0.09, -2.05, -0.39], [0.04, -0.37, -2.13]]}], "infrared_active_frequencies_cm-1": [29, 87, 95, 104, 110, 118, 140, 169, 171, 172, 199, 200, 223, 235, 266, 270, 276, 308, 312, 315, 343, 411, 444, 466, 491, 501, 540, 581, 587, 632, 655, 664, 714, 735], "permittivity_that_each_adds": null, "other_optical_frequencies_cm-1": [121, 170, 200, 248, 346, 505, 565, 660, 695, 752], "highest_polar_longitudinal_frequency_cm-1": 747}, "structure": {"cell": {"a": 8.301, "c": 5.168}, "sites": [["La", "3e", 0.4267, 0, 0], ["Ga", "2d", "1/3", "2/3", 0.469], ["Ga", "3f", 0.7529, 0, 0.5], ["Zr", "1a", 0, 0, 0], ["O", "2d", "1/3", "2/3", 0.818], ["O", "6g", 0.083, 0.2295, 0.7551], ["O", "6g", 0.1467, 0.6875, 0.3032]], "relaxed_in": "r²SCAN", "starting_structure": "a calculated one from the Materials Project"}, "ground_state": {"method": "r²SCAN", "program": "dft", "energy_above_hull_meV_per_atom": 4, "magnetic_order": "none"}, "notes_on_the_results": {"notes": ["The static permittivity is too unsure to count as a result. It rests on a polar vibration so soft, at 29 cm⁻¹, that a small error in the forces would change it by more than a fifth. As calculated, the static permittivity would be 19.2 in the plane of a and b and 57.9 along c, with a mean of 32.1. The polar vibrations' mean frequency, weighted by what each adds and taken over inverse squares, is only roughly 39 cm⁻¹.", "The lowest optical vibration's kinetic energy is 63% O and 26% La, and the highest one's 95% O."]}, "run_times": {"this_property": ["r²SCAN DFPT Γ-point phonons, permittivity and Born charges with their ground state (23 atoms, 36 k-points, further k-points of its own for the field's response): 6.8 min on 4 vCPUs (Intel Xeon Platinum 8175M)."]}}